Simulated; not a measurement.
{"formula": "LiPuBe2H8", "space_group": "P-3", "property": "band gap", "method": {"name": "HSE06, without phonons or spin–orbit coupling", "program": "dft", "known_error": "We have no test on such magnets, and in our tests on four magnetic dioxides of actinides HSE06 missed the measured gap by 0.3 eV on average."}, "notes": ["The least direct gap is taken within one spin.", "HSE06 with spin–orbit coupling isn't set up here for magnets.", "Spin–orbit coupling, which is left out, splits a partly filled f shell, and may change this gap markedly.", "The remaining notes are on the crystal's structure and ground state.", "A partly filled 5f shell has several states in r²SCAN, and a calculation can end in one that is up to 0.1 eV per atom above the lowest, with another gap and another ranking of the magnetic orders. In our tests, r²SCAN's volumes for metals with moments on plutonium ran from 6% too small to 10% too large.", "The ground state's moments on plutonium are the spins alone, without the orbital moments that spin–orbit coupling brings. The real moments on plutonium, and their order, may be quite different, and in many such metals they vanish.", "DFT can miss strong correlation in the 5f bands of plutonium, so the real states at the Fermi level may be quite different.", "r²SCAN can give a metal moments that are too large, or that the real one lacks, and can choose the wrong order."], "caution": "The crystal's structure or ground state is in some doubt; see the notes after the results.", "values": {"band_gap_eV": 1.62, "gap_type": "indirect", "valence_top_at": "Γ", "conduction_bottom_at": "A", "least_direct_gap_eV": 1.69, "least_direct_gap_at": "A", "band_gap_with_spin_orbit_eV": null}, "structure": {"cell": {"a": 4.408, "c": 6.493}, "sites": [["Li", "1a", 0, 0, 0], ["Pu", "1b", 0, 0, 0.5], ["Be", "2d", "1/3", "2/3", 0.2632], ["H", "2d", "1/3", "2/3", 0.4917], ["H", "6g", 0.0712, 0.323, 0.2133]], "relaxed_in": "r²SCAN", "starting_structure": "a calculated one from the Alexandria database"}, "ground_state": {"method": "r²SCAN", "program": "dft", "energy_above_hull_meV_per_atom": 10, "band_gap_eV": 0.0, "band_gap_with_spin_orbit_eV": 0.0, "magnetic_order": "ferromagnetic", "kind_of_order_is_decided_in_this_method": false}, "notes_on_the_results": {"notes": ["Both edges belong to the majority spin.", "The structure was relaxed as a metal's, since r²SCAN leaves it no gap.", "The remaining notes are on the crystal's structure and ground state.", "The magnetic order is undecided, since the lowest states are too close to rank with confidence.", "The ground state's bands, in r²SCAN, touch or overlap only slightly, and that functional can close a real gap.", "Spin–orbit coupling takes the ground state's density of states at the Fermi level from 0.05 to 0.09 per eV per atom."]}, "run_times": {"this_property": ["HSE06 single point with band energies, 2 runs (12 atoms, 144 k-points, bands at 5 k-points, spin-polarised): 3.7 to 5.9 min each on 16 vCPUs (Intel Xeon).", "PBEsol+U single point, 2 runs (12 atoms, 24 k-points, spin-polarised): 5 to 6 s each on 4 vCPUs (Intel Xeon).", "PBEsol+U search for the lowest filling of the orbitals (12 atoms, 24 k-points, spin-polarised, light settings): 29 s on 4 vCPUs (Intel Xeon).", "Together these used 2.6 vCPU-hours."]}}